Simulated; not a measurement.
{"formula": "Ag3Al5", "space_group": "C2/m", "property": "relaxed structure and formation energy", "method": {"name": "r²SCAN", "program": "dft", "known_error": "On alloys and other crystals with few anions or none in our tests, it missed measured formation enthalpies by 0.05 eV per atom and volumes by 1.5% on average. Its competing phases and elements may have used any of our builds. Put on one zero, their energies agreed within 0.13 meV per atom in nine of ten, but about one magnetic run in fifty ended in another state."}, "notes": ["A learned potential took the relaxation's first steps, and DFT finished it. No distortion of lower symmetry was looked for, except any that an order of spins or orbitals brings, so the crystal may be unstable against one.", "The hull is built from a list of measured and predicted phases of these elements, in the same method. Most of those were relaxed by a learned potential and then loosely by DFT, which in a few left the potential's cell as it was.", "In our tests the cohesive energies of 22 transition metals missed by 0.4 eV per atom on average, and a compound carries its elements' errors in proportion.", "The states at the Fermi level are averaged over about 0.1 eV.", "A label such as Ag1 counts that element's sites, in the structure's order.", "The formation energy is relative to fcc Ag and fcc Al."], "caution": "Some of these results are doubtful; see the notes after them.", "structure": {"cell": {"a": 12.233, "b": 2.933, "c": 9.025, "beta": 125.78}, "sites": [["Ag", "2a", 0, 0, 0], ["Ag", "4i", 0.2431, 0, 0.7459], ["Al", "2d", 0, 0.5, 0.5], ["Al", "4i", 0.1266, 0, 0.3746], ["Al", "4i", 0.3788, 0, 0.1264]], "relaxed_in": "r²SCAN", "before_relaxation": {"source": "a calculated one from the Alexandria database", "space_group": "C2/m", "cell": {"a": 12.39, "b": 2.933, "c": 9.261, "beta": 126.36}, "sites": [["Ag", "2a", 0, 0, 0], ["Ag", "4i", 0.2414, 0, 0.7457], ["Al", "2d", 0, 0.5, 0.5], ["Al", "4i", 0.1266, 0, 0.3727], ["Al", "4i", 0.3802, 0, 0.1261]]}}, "values": {"formation_energy_eV_per_atom": 0.004, "energy_above_hull_meV_per_atom": 36, "cohesive_energy_eV_per_atom": 3.32, "band_gap_eV": 0.0, "states_at_fermi_level_per_eV_per_atom": 0.31, "unenhanced_sommerfeld_coefficient_mJ_per_K2_per_mol_of_atoms": 0.73, "density_g_per_cm3": 5.8, "volume_Å3_per_atom": 16.42, "magnetic_order": "none", "dimensions_of_bonding": 3, "is_polar": false, "nearest_neighbours_Å": {"Ag–Al": 2.76, "Al–Al": 2.78}, "neighbours": {"Ag1": "6 Al (4 at 2.76 and 2 at 2.78 Å) and 6 Ag (2 at 2.93 and 4 at 2.98 Å) [cuboctahedron]", "Ag2": "8 Al at 2.77 to 2.86 Å and 4 Ag (2 at 2.93 and 2 at 2.98 Å) [cuboctahedron]", "Al1": "8 Al (2 at 2.78, 4 at 2.81 and 2 at 2.93 Å) and 4 Ag at 2.86 Å [cuboctahedron]", "Al2": "4 Ag (1 at 2.77, 1 at 2.78 and 2 at 2.81 Å) and 8 Al (2 at 2.81, 4 at 2.90 and 2 at 2.93 Å) [cuboctahedron]", "Al3": "5 Ag (2 at 2.76, 2 at 2.78 and 1 at 2.81 Å) and 7 Al at 2.78 to 2.98 Å [cuboctahedron]"}, "lowest_mixture_of_other_formulas": [{"formula": "AgAl", "space_group": "Pmmn", "share_of_atoms": 0.75, "formation_energy_eV_per_atom": -0.043, "structure_is_from": "Alexandria"}, {"formula": "Al", "share_of_atoms": 0.25}], "energy_above_that_mixture_meV_per_atom": 36}, "notes_on_the_results": {"notes": ["Another structure of this formula, one from Alexandria in space group Cm, lies 25 meV per atom below the crystal. That structure has a formation energy of −0.021 eV per atom and 16.3 Å³ per atom, and is listed with 8 atoms in its primitive cell. On its own mesh of k-points, that structure's gap is zero in r²SCAN.", "No lower state came from starting with parallel spins."]}, "run_times": {"relaxation_and_ground_state": ["The learned potential PET-MAD, first guess at the structure, which DFT may not use (8 atoms): 15 s on 4 vCPUs (AMD EPYC).", "r²SCAN single point, 4 runs (8 atoms): from 8 s (240 k-points, light settings) to 18 s (81 k-points, spin-polarised) on 4 vCPUs (Intel Xeon), summing to 57 s.", "r²SCAN single point (8 atoms, 735 k-points): 5 s on 16 vCPUs (AMD EPYC).", "r²SCAN relaxation, 2 runs (8 atoms): 12 s (300 k-points, 8 steps) and 26 s (735 k-points, 6 steps) on 16 vCPUs (Intel Xeon).", "r²SCAN single point with band energies (8 atoms, 400 k-points, bands at 482 k-points): 10 s on 16 vCPUs (Intel Xeon).", "Together these used 19 vCPU-minutes."]}}